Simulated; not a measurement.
{"formula": "La4Ni2Ag5", "space_group": "P2/m", "property": "electric field gradients and quadrupole couplings", "method": {"name": "r²SCAN", "program": "our DFT code", "known_error": "In our tests on 74 crystals, 83 quadrupole couplings of various elements lay typically 10% from the measured ones, and within 25% four times in five, though small ones can be far off."}, "notes": ["The gradients are for atoms at rest. Vzz is the tensor's principal value of largest size. A coupling is the size of eQVzz/h, for the isotope's tabulated quadrupole moment Q (Stone, IAEA, INDC(NDS)-0833, 2021). A site's number counts its element's sites in the structure's order.", "The gradient at Ni is less sure than the known error says. In our repeats of gradients over 0.3 × 10²¹ V/m² that passed our other checks, our DFT code's and VASP's sizes differed by over a quarter at 17 of 48 sites of Ni and 12 of 44 of Ir, against 4% of all others."], "caution": "Some of these results are doubtful; see the notes after them.", "structure": {"cell": {"a": 7.419, "b": 4.004, "c": 8.841, "beta": 92.84}, "sites": [["La", "2m", 0.2711, 0, 0.5913], ["La", "2m", 0.2988, 0, 0.1533], ["Ni", "2n", 0.4337, 0.5, 0.3698], ["Ag", "1b", 0, 0.5, 0], ["Ag", "2n", 0.0598, 0.5, 0.3411], ["Ag", "2n", 0.3491, 0.5, 0.8715]], "relaxed_in": "r²SCAN", "starting_structure": "a calculated one from the Alexandria database"}, "values": {"sites": {"La1": {"Vzz_1e21_V_per_m2": -3.34, "asymmetry": 0.67, "Vzz_axis": "along b", "isotope": "139La", "quadrupole_coupling_size_MHz": 16.6, "highest_NQR_line_MHz": 3.39}, "La2": {"Vzz_1e21_V_per_m2": -3.92, "asymmetry": 0.65, "Vzz_axis": "along b", "isotope": "139La", "quadrupole_coupling_size_MHz": 19.5, "highest_NQR_line_MHz": 4.0}, "Ni": {"Vzz_1e21_V_per_m2": 6.22, "asymmetry": 0.46, "isotope": "61Ni", "quadrupole_coupling_size_MHz": 24.4, "highest_NQR_line_MHz": 12.6}, "Ag1": {"Vzz_1e21_V_per_m2": -11.9, "asymmetry": 0.59}, "Ag2": {"Vzz_1e21_V_per_m2": 8.32, "asymmetry": 0.17}, "Ag3": {"Vzz_1e21_V_per_m2": -9.91, "asymmetry": 0.81}}}, "ground_state": {"method": "r²SCAN", "program": "our DFT code", "energy_above_hull_meV_per_atom": 48, "magnetic_order": "none"}, "notes_on_the_results": {"notes": ["At Ni, Ag1, Ag2 and Ag3, a coarser mesh of k-points may change the gradient by up to a quarter, or by 0.04 × 10²¹ V/m² where it is small.", "Where the asymmetry is near 1, Vzz's sign and axis say little."]}, "run_times": {"this_property": ["Our DFT code, r²SCAN single point with electric field gradients, 2 runs (11 atoms): 19 s (336 k-points) and 25 s (720 k-points) on 16 vCPUs (AMD EPYC)."]}}